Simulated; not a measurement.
{"formula": "Ba2V2O7", "space_group": "P-1", "property": "spin–orbit splittings at the band edges", "method": {"name": "r²SCAN with spin–orbit coupling", "program": "dft", "known_error": "In our tests on 11 semiconductors with no atom heavier than tellurium, r²SCAN's split-off energies were typically 5% under the measured ones (in Carrier and Wei, arXiv:cond-mat/0403409), while its gaps are usually too narrow, and its spin splittings have had only one test against measurement (Sakano et al., arXiv:1205.3005)."}, "notes": ["The bands, and so the gap, were made self-consistent with spin–orbit coupling, with no atom moved.", "The crystal has an inversion, which with time reversal keeps every level twofold, so no band's spins are split.", "Coordinates of k are in the reciprocal axes of the conventional cell.", "The remaining notes are on the crystal's structure and ground state.", "A crystal with this formula and space group has been made, but this one began from another, predicted structure, and needn't have the same arrangement of atoms.", "In our tests on thirteen oxides of pentavalent V, the gap in r²SCAN was from 13% narrower than the measured one to 30% wider, and more often wider."], "caution": "The crystal's structure or ground state is in some doubt; see the notes after the results.", "values": {"r²SCAN_gap_without_the_coupling_eV": 3.18, "r²SCAN_gap_with_the_coupling_eV": 3.18, "valence_top_at": "near k = (0.24, 0.22, 0.3)", "conduction_bottom_at": "zone-boundary point k = (0.5, 0.5, 0)", "valence_spin_splitting_meV": 0, "valence_spin_splitting_coefficient_α_eV_Å": 0, "conduction_spin_splitting_meV": 0, "conduction_spin_splitting_coefficient_α_eV_Å": 0}, "structure": {"cell": {"a": 7.105, "b": 7.378, "c": 7.632, "alpha": 89.06, "beta": 63.13, "gamma": 84.05}, "sites": [["Ba", "2i", 0.1986, 0.4334, 0.2257], ["Ba", "2i", 0.2591, 0.8558, 0.8059], ["V", "2i", 0.2126, 0.947, 0.3433], ["V", "2i", 0.3324, 0.339, 0.7347], ["O", "2i", 0.0357, 0.8978, 0.6071], ["O", "2i", 0.1516, 0.2315, 0.9286], ["O", "2i", 0.2174, 0.4335, 0.5983], ["O", "2i", 0.2221, 0.7986, 0.1799], ["O", "2i", 0.3699, 0.1104, 0.2334], ["O", "2i", 0.3984, 0.5082, 0.8406], ["O", "2i", 0.4453, 0.8187, 0.4017]], "relaxed_in": "r²SCAN", "starting_structure": "a guess, made by putting other elements into another crystal's structure, and relaxing or resizing it with learned potentials"}, "ground_state": {"method": "r²SCAN", "program": "dft", "energy_above_hull_meV_per_atom": 48, "magnetic_order": "none"}, "notes_on_the_results": {"notes": ["Without the coupling, neither edge is a threefold level that lies clear of the other bands, so no split-off energy is given.", "The remaining notes are on the crystal's structure and ground state.", "The crystal lies 48 meV per atom above another structure of this formula, one from the Materials Project in space group P-1 too but with its atoms arranged differently."]}, "run_times": {"this_property": ["r²SCAN+SOC single point with band energies (22 atoms, 36 k-points, with a search for the band edges over many further k-points): 27 s on 16 vCPUs (AMD EPYC)."]}}